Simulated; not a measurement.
{"formula": "BeNiPdO4", "space_group": "Imma", "property": "relaxed structure and formation energy", "method": {"name": "r²SCAN+U (U = 2.4 eV on Ni)", "program": "dft", "known_error": "On oxides and halides with a U in our tests, it missed measured formation enthalpies by 0.03 eV per atom and volumes by 1% on average. Its competing phases and elements may have used any of our builds. Put on one zero, their energies agreed within 0.13 meV per atom in nine of ten, but about one magnetic run in fifty ended in another state."}, "notes": ["A learned potential took the relaxation's first steps, and DFT finished it. No distortion of lower symmetry was looked for, except any that an order of spins or orbitals brings, so the crystal may be unstable against one.", "The hull is built from a list of measured and predicted phases of these elements, in the same method. Most of those were relaxed by a learned potential and then loosely by DFT, which in a few left the potential's cell as it was.", "The energies of the metals with a U, and of O₂, F₂ and Cl₂, each have a shift that is fitted to measured formation enthalpies.", "A label such as O1 counts that element's sites, in the structure's order.", "Our list of phases has no other structure of this formula, so none was compared.", "Its gap is called direct or indirect in the zone of the magnetic cell, which is twice as large as the crystal's primitive cell and folds its bands.", "In our tests on oxides of divalent Mn or Ni, the gap in r²SCAN with a U was mostly too narrow, by up to 1.8 eV.", "r²SCAN+U can choose the wrong magnetic order, or give one to a crystal that really has none."], "caution": "Some of these results are doubtful; see the notes after them.", "values": {"formation_energy_eV_per_atom": -1.386, "energy_above_hull_meV_per_atom": 101, "band_gap_eV": 0.33, "gap_is_direct": false, "least_direct_gap_eV": 0.41, "density_g_per_cm3": 6.07, "volume_Å3_per_atom": 9.31, "magnetic_order": "antiferromagnetic", "kind_of_order_is_decided_in_this_method": true, "net_moment_μB_per_formula_unit": 0.0, "dimensions_of_bonding": 3, "is_polar": false, "nearest_neighbours_Å": {"Be–O": 1.63, "Pd–O": 2.01, "Ni–O": 2.04}, "neighbours": {"Be": "4 O (2 at 1.63 and 2 at 1.80 Å) [BeO₄ tetrahedron, uneven bonds, angles 101 to 118°]", "Ni": "6 O (4 at 2.04 and 2 at 2.07 Å) [NiO₆ octahedron, angles 87 to 93°]", "Pd": "6 O at 2.01 Å [PdO₆ octahedron]", "O1": "1 Be at 1.63 Å, 1 Pd at 2.01 Å and 2 Ni at 2.04 Å", "O2": "1 Be at 1.80 Å, 2 Pd at 2.01 Å and 1 Ni at 2.07 Å"}, "shortest_distances_of_other_pairs_Å": {"Ni–Ni": 2.8, "Ni–Pd": 2.85, "Pd–Pd": 2.88, "Be–Pd": 3.19, "Be–Be": 3.25, "Be–Ni": 3.31}, "lowest_mixture_of_other_formulas": [{"formula": "NiPdO3", "space_group": "R-3", "share_of_atoms": 0.714, "formation_energy_eV_per_atom": -0.86, "structure_is_by_analogy": true}, {"formula": "BeO", "space_group": "P6_3mc", "share_of_atoms": 0.286, "formation_energy_eV_per_atom": -3.052, "structure_is_from": "the Materials Project"}], "energy_above_that_mixture_meV_per_atom": 101}, "structure": {"cell": {"a": 5.604, "b": 5.757, "c": 8.079}, "sites": [["Be", "4e", 0, 0.25, 0.6478], ["Ni", "4c", 0.25, 0.25, 0.25], ["Pd", "4a", 0, 0, 0], ["O", "8h", 0, 0.0067, 0.7514], ["O", "8i", 0.2488, 0.25, 0.5065]], "relaxed_in": "r²SCAN+U (U = 2.4 eV on Ni)", "before_relaxation": {"source": "a calculated one from the Alexandria database", "space_group": "Imma", "cell": {"a": 5.659, "b": 5.809, "c": 8.169}, "sites": [["Be", "4e", 0, 0.25, 0.6482], ["Ni", "4c", 0.25, 0.25, 0.25], ["Pd", "4a", 0, 0, 0], ["O", "8h", 0, 0.0064, 0.7501], ["O", "8i", 0.2457, 0.25, 0.5062]]}}, "notes_on_the_results": {"notes": ["Through its 4 O, Be shares corners with 6 Ni and 6 Pd. Through its 6 O, Ni shares edges with 2 Ni and 4 Pd, and corners with 6 Be. Through its 6 O, Pd shares edges with 4 Ni and 2 Pd, and corners with 6 Be.", "The formation energy is relative to hcp Be, Ni's fitted energy, fcc Pd (ferromagnetic in r²SCAN, unlike the real metal; the moments lower that metal by about 10 meV per Pd atom) and O₂'s fitted energy.", "Occupations of the d shells' natural orbitals, out of 1 for each spin, with U = 2.4 eV on Ni: Ni, majority 1.00 × 5 and minority 1.00, 0.99 × 2, 0.17, 0.15.", "The electrons with a U may settle in several states, and this is the lowest that a search found in this cell."]}, "run_times": {"relaxation_and_ground_state": ["The learned potential PET-OMat, first guess at the structure, which DFT may not use (14 atoms): 7 s on 4 vCPUs (AMD EPYC).", "r²SCAN+U single point, 11 runs: from 11 s (14 atoms, 5×5×5 k-mesh, light settings) to 22 s (28 atoms, 24 k-points, spin-polarised, light settings) on 4 vCPUs (Intel Xeon), summing to 3.1 min.", "r²SCAN+U single point, 9 runs (spin-polarised): from 8 s (28 atoms, 80 k-points, light settings) to 36 s (28 atoms, 150 k-points) on 16 vCPUs, summing to 2.7 min.", "r²SCAN+U search for the lowest filling of the orbitals, 2 runs (spin-polarised, light settings): 12 s (14 atoms, 3×3×3 k-mesh) and 17 s (28 atoms, 12 k-points) on 4 vCPUs (Intel Xeon).", "r²SCAN+U relaxation (14 atoms, 144 k-points, spin-polarised, 6 steps): 12 s on 16 vCPUs (AMD EPYC).", "r²SCAN+U single point with band energies, 4 runs (28 atoms, 150 k-points, spin-polarised): from 36 s (bands at 17 k-points) to 71 s (bands at 115 k-points) on 16 vCPUs (Intel Xeon), summing to 3.2 min.", "Together these used 1.9 vCPU-hours."]}}